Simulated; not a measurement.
{"formula": "VFe2AlB4", "space_group": "Pmmm", "property": "magnetic ground state among collinear orders", "method": {"name": "r²SCAN", "program": "dft", "known_error": "On metals of V to Ni other than oxides and halides in our tests, it told rightly whether a magnet has a net moment or is an antiferromagnet in 82 of 96, made strong magnets' net moments 14% too large on average, and gave moments to 13 of 22 that have no magnetic order. Its competing phases and elements may have used any of our builds. Put on one zero, their energies agreed within 0.13 meV per atom in nine of ten, but about one magnetic run in fifty ended in another state."}, "notes": ["The moments are spins alone, and a site's is that within a sphere whose radius is about 0.4 of its atom's shortest bond.", "r²SCAN puts the magnetic metals Cr, Fe and Co too low in energy beside many of their compounds, so one that has been made can seem unstable, most of all where that element is among its competing phases.", "Plain r²SCAN's moments in the antiferromagnetic metals that we tested were about right where the measured ones are large, but 1 to 2 μB too high where those are about 2 μB or less. Plain r²SCAN also gives moments, small or large, to many metals that have no magnetic order."], "caution": "Some of these results are doubtful; see the notes after them.", "structure": {"cell": {"a": 2.929, "b": 2.929, "c": 8.005}, "sites": [["V", "1a", 0, 0, 0], ["Fe", "2r", 0, 0.5, 0.2996], ["Al", "1d", 0.5, 0, 0.5], ["B", "2s", 0.5, 0, 0.2232], ["B", "2t", 0.5, 0.5, 0.1088]], "relaxed_in": "r²SCAN", "starting_structure": "a calculated one, made by putting other elements into a structure from the Materials Project or the Crystallography Open Database and relaxing it with the learned potential PET-OMat"}, "values": {"magnetic_order": "antiferromagnetic", "kind_of_order_is_decided_in_this_method": true, "net_moment_μB_per_formula_unit": 0.0, "site_moments_μB": {"Fe": [1.53, -1.53]}, "list_of_orders": [{"order": "the ground state's order (spins opposed in none of the Fe–Fe pairs at 2.93 Å, none at 3.20 Å and all at 4.79 Å)", "energy_meV_per_magnetic_atom": -27}, {"order": "parallel spins", "energy_meV_per_magnetic_atom": 0}, {"order": "spins opposed in none of the Fe–Fe pairs at 2.93 Å, all at 3.20 Å and all at 4.79 Å", "energy_meV_per_magnetic_atom": 53}, {"order": "spins opposed in half of the Fe–Fe pairs at 2.93 Å, none at 3.20 Å and all at 4.79 Å", "energy_meV_per_magnetic_atom": 60}, {"order": "spins opposed in all of the Fe–Fe pairs at 2.93 Å, none at 3.20 Å and all at 4.79 Å", "energy_meV_per_magnetic_atom": 215}]}, "ground_state": {"method": "r²SCAN", "program": "dft", "energy_above_hull_meV_per_atom": 3}, "notes_on_the_results": {"notes": ["By their coarse meshes of k-points, the list's energies can be several meV off.", "Spins are parallel out to 4.34 Å, and opposed in all of the Fe–Fe pairs at 4.80 Å and in none at 5.24 Å. The spins form (001) layers 3.2 to 4.8 Å apart, two up and two down.", "This is the lowest state found from 22 collinear starts. The list's distances and energies, per Fe, are from rougher runs with fewer k-points, on the structure relaxed from parallel spins. With the two compared states relaxed and with the full k-points, this state lies 27 meV per Fe below parallel spins. The list leaves out further states, from +77 up."]}}